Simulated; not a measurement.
{"formula": "ZnGa2Sn2", "space_group": "P4/mbm", "property": "Mössbauer parameters", "of": {"nucleus": "119Sn"}, "method": {"name": "r²SCAN", "program": "dft", "known_error": "In our tests its isomer shifts missed 27 measured ones by 0.12 mm/s on average, and its splittings were typically a quarter off, and too large for tin(II)."}, "notes": ["The parameters are for atoms at rest. Velocities are for the γ ray of 23.87 keV. The splitting has the sign of eQVzz, for the excited level's tabulated quadrupole moment Q of −132 mb (Stone, IAEA, INDC(NDS)-0833, 2021).", "The isomer shift is against CaSnO₃ or SnO₂, from the density at the nucleus by a straight line that is fitted to the measured shifts of 27 sites. How well it ranks similar crystals hasn't been tested.", "Spin–orbit coupling is left out, which can move the gradients at and beside Sn. In our tests it moved some heavy elements' by next to nothing, and Bi's in Bi₂Se₃ by over half.", "The remaining notes are on the crystal's structure and ground state.", "r²SCAN puts grey tin, the reference for Sn, about 0.1 eV per atom too far below white tin, the metal (against the real difference in Mehl et al., arXiv:2010.07168). So a metal's formation energy can be about 0.1 eV too high for each Sn atom, as our fit to measured intermetallics also finds, with a wide scatter. That changes its energy above the hull only where elemental Sn is a competing phase."], "caution": "The crystal's structure or ground state is in some doubt; see the notes after the results.", "values": {"sites": {"Sn": {"isomer_shift_mm_per_s": 2.59, "quadrupole_splitting_mm_per_s": 0.5, "Vzz_1e21_V_per_m2": -6.09, "asymmetry": 0.01, "Vzz_axis": "along c"}}}, "structure": {"cell": {"a": 6.433, "c": 5.456}, "sites": [["Zn", "2a", 0, 0, 0], ["Ga", "4g", 0.137, 0.637, 0], ["Sn", "4h", 0.2235, 0.7235, 0.5]], "relaxed_in": "r²SCAN", "starting_structure": "a calculated one from the Alexandria database"}, "ground_state": {"method": "r²SCAN", "program": "dft", "energy_above_hull_meV_per_atom": 185, "magnetic_order": "none"}, "notes_on_the_results": {"notes": ["By Löwdin's projections, Sn's valence shell holds 1.54 s and 2.39 p electrons, of which the p orbital along the axis of Vzz holds 0.82 electrons, and the two across it 0.79 each on average. These counts move charge from anions to cations, so they compare only between sites with like neighbours, and to about 0.03 electron. In our tests an imbalance of under 0.2 electron followed the gradient poorly. In a few test crystals an s electron was worth about +3.6 mm/s of shift, and a p electron −0.4.", "The remaining notes are on the crystal's structure and ground state.", "The crystal's relaxation moved far from the starting structure."]}, "run_times": {"this_property": ["r²SCAN single point with electric field gradients (10 atoms, 1,764 k-points): 9 s on 16 vCPUs (AMD EPYC).", "r²SCAN single point with electric field gradients (10 atoms, 784 k-points): 48 s on 4 vCPUs (Intel Xeon).", "r²SCAN single point (10 atoms, 384 k-points): 47 s on 4 vCPUs (Intel Xeon).", "Together these used 8.7 vCPU-minutes."]}}